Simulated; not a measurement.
{"formula": "RhTi4S8", "space_group": "C2/m", "property": "relaxed structure and formation energy", "method": {"name": "r²SCAN", "program": "dft", "known_error": "On compounds other than oxides and halides in our tests, it missed measured formation enthalpies by 0.06 eV per atom and volumes by 1.6% on average. Its competing phases and elements may have used one too. Put on one zero, their energies agreed within 0.13 meV per atom in nine of ten, but about one magnetic run in fifty ended in another state."}, "notes": ["A learned potential took the relaxation's first steps, and DFT finished it. No distortion of lower symmetry was looked for, except any that an order of spins or orbitals brings, so the crystal may be unstable against one.", "The hull is built from a list of measured and predicted phases of these elements, in the same method. Most of those were relaxed by a learned potential and then loosely by DFT, which in a few left the potential's cell as it was.", "In our tests the cohesive energies of 22 transition metals missed by 0.4 eV per atom on average, and a compound carries its elements' errors in proportion.", "The states at the Fermi level are averaged over about 0.1 eV.", "A label such as Ti1 counts that element's sites, in the structure's order.", "The formation energy is relative to fcc Rh, ω-Ti (lower in r²SCAN than its usual form) and orthorhombic S₈.", "Our list of phases has no other structure of this formula, so none was compared."], "caution": "Some of these results are doubtful; see the notes after them.", "values": {"formation_energy_eV_per_atom": -1.429, "energy_above_hull_meV_per_atom": 0, "cohesive_energy_eV_per_atom": 5.11, "band_gap_eV": 0.0, "states_at_fermi_level_per_eV_per_atom": 0.46, "unenhanced_sommerfeld_coefficient_mJ_per_K2_per_mol_of_atoms": 1.09, "density_g_per_cm3": 3.96, "volume_Å3_per_atom": 17.77, "magnetic_order": "ferromagnetic", "kind_of_order_is_decided_in_this_method": false, "net_moment_μB_per_formula_unit": 0.49, "dimensions_of_bonding": 3, "is_polar": false, "nearest_neighbours_Å": {"Ti–S": 2.38, "Rh–S": 2.42}, "neighbours": {"Rh": "6 S (4 at 2.42 and 2 at 2.43 Å) and 2 Ti at 2.96 Å [RhS₆ octahedron]", "Ti1": "6 S (2 at 2.40 and 4 at 2.45 Å) [TiS₆ octahedron, angles 87 to 93°]", "Ti2": "6 S at 2.38 to 2.47 Å and 1 Rh at 2.96 Å [TiS₆ octahedron, angles 86 to 93°]", "S1": "1 Rh at 2.43 Å and 3 Ti at 2.45 Å", "S2": "3 Ti (1 at 2.38 and 2 at 2.40 Å)", "S3": "1 Rh at 2.42 Å and 3 Ti (1 at 2.42, 1 at 2.45 and 1 at 2.47 Å)"}, "shortest_distances_of_other_pairs_Å": {"Ti–Ti": 3.29}, "lowest_mixture_of_other_formulas": [{"formula": "RhTi5S10", "space_group": "P-1", "share_of_atoms": 0.615, "formation_energy_eV_per_atom": -1.444, "structure_is_by_analogy": true}, {"formula": "RhTi3S6", "space_group": "R-3", "share_of_atoms": 0.385, "formation_energy_eV_per_atom": -1.404, "structure_is_from": "Alexandria"}], "energy_above_that_mixture_meV_per_atom": 0}, "structure": {"cell": {"a": 11.423, "b": 6.856, "c": 8.148, "beta": 133.63}, "sites": [["Rh", "2a", 0, 0, 0], ["Ti", "4h", 0, 0.2603, 0.5], ["Ti", "4i", 0.2617, 0, 0.0053], ["S", "4i", 0.0311, 0, 0.3262], ["S", "4i", 0.4552, 0, 0.6661], ["S", "8j", 0.2077, 0.2449, 0.1685]], "relaxed_in": "r²SCAN", "before_relaxation": {"source": "a guess, made by putting other elements into another crystal's structure, and relaxing or resizing it with learned potentials", "space_group": "C2/m", "cell": {"a": 11.399, "b": 6.837, "c": 8.179, "beta": 133.76}, "sites": [["Rh", "2a", 0, 0, 0], ["Ti", "4h", 0, 0.2599, 0.5], ["Ti", "4i", 0.2614, 0, 0.0074], ["S", "4i", 0.0336, 0, 0.3283], ["S", "4i", 0.4541, 0, 0.6651], ["S", "8j", 0.2065, 0.2462, 0.1676]]}}, "notes_on_the_results": {"notes": ["Through its 6 S, Rh shares faces with 2 Ti, and corners with 12 Ti. Through its 6 S, Ti1 shares edges with 6 Ti, and corners with 4 Rh. Through its 6 S, Ti2 shares a face with 1 Rh, edges with 6 Ti, and corners with 2 Rh.", "The relaxed crystal is itself among the listed phases, one built by analogy with a form of CoTi₄S₈.", "The magnetic order is undecided, since the lowest states are too close to rank with confidence. DFT often gives a metal weak moments that the real one lacks, so this one's may not be real."]}, "run_times": {"relaxation_and_ground_state": ["The learned potential PET-MAD, first guess at the structure, which DFT may not use (13 atoms): 10 s on 4 vCPUs (Intel Xeon).", "r²SCAN single point, 2 runs (13 atoms): 12 s (144 k-points, light settings) and 25 s (45 k-points, spin-polarised) on 4 vCPUs (AMD EPYC).", "r²SCAN single point, 11 runs: from 10 s (13 atoms, 144 k-points, spin-polarised, light settings) to 59 s (26 atoms, 90 k-points, spin-polarised, light settings) on 16 vCPUs (AMD EPYC), summing to 4.5 min.", "r²SCAN relaxation (13 atoms, 180 k-points, spin-polarised, 5 steps): 28 s on 16 vCPUs (AMD EPYC).", "r²SCAN single point with band energies (13 atoms, 360 k-points, bands at 282 k-points, spin-polarised): 44 s on 16 vCPUs (AMD EPYC).", "Together these used 94 vCPU-minutes."]}}